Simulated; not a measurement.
{"material": "amorphous SiO₂/largely crystalline HfO₂ with an oxide layer of 75% Ta and 25% Pr", "family": "dipole layers between amorphous silica and largely crystalline hafnia", "design": {"dopant": "Pr", "codopant": "Ta", "share": 75}, "added_cations_1e14_per_cm2": {"Pr": 1.81, "Ta": 5.44}, "method": "Learned potentials made this structure. NEP89 quenched the two films, and PET-MAD relaxed them, and then, with every mass set to 25 u, melted the middle of the stack at 5000 K, held it at 3200 K for 4.5 ps, cooled it to 1400 K in 9 ps and then to 100 K, and relaxed it. r²SCAN in our DFT code at 500 eV (PAW, Γ point, dipole correction) then relaxed it for up to 12 steps, towards 0.12 eV/Å. Atoms tagged 0 stayed where the potentials put them, and those tagged 2 moved as one body. The undoped stacks' and crystalline oxides' values were calculated beforehand in our DFT code, with the same PAW files. A threshold shift is the vacuum step of a blank, which is the same stack with a layer of HfO₂, less this stack's. The learned potential is poor for open 4f shells, so it melted La in place of Pr, and only the DFT relaxation tells the two apart. There Pr is trivalent, with its 4f electrons held in the core, so their levels are left out of the gap.", "check_against_measurements": "This method missed its check: for six elements, differences between mean shifts were 0.32 V off, where 0.25 was allowed and predicting no change gives 0.44. That supports a large change's direction, and not its size. The other quantities are unchecked. No measured shift was compared for Pr.", "limits": "There is no silicon channel, gate metal or fixed charge, and the layer was put at the interface by hand. The potentials have no explicit long-range electrostatics. PET-MAD's energies favour large dipoles more than r²SCAN's do, so it probably exaggerates differences between layers. The slab's free faces can set its gap. The melt's height is fixed by an assumed volume for each oxide, which the added thickness mostly repeats.", "note": "This is one small glass. Its step scatters from glass to glass by 0.6 to 1.2 V, depending on the layer, so only the mean of many is a prediction. A state's shares are as our DFT code divides it among the atoms, and another division would give other shares.", "caution": "Some of these results are doubtful; see the notes after them.", "zero_of_the_shifts": "The blank only adds HfO₂ to HfO₂, which should shift nothing, yet its vacuum step lies 0.26 ± 0.05 V from that of the stack with no layer, for an unknown cause. So the zero of these shifts is unsure by about that much, and those from the blank were mostly more negative than the measured ones. This layer's mean shift is negative from the blank and positive from the stack with no layer, so the calculation doesn't show which way it moves a threshold.", "threshold_shift_of_all_cells_V": {"mean": -0.26, "standard_error": 0.074, "cells": 127, "mean_from_the_stack_with_no_layer": 0.009}, "r2SCAN": {"vacuum_step_hafnia_less_silica_eV": -1.163, "slab_gap_eV": 4.517, "highest_filled_state_shares": {"O": 0.96, "Si": 0.01, "Hf": 0.03, "Ta": 0.01, "Pr": 0.0}, "lowest_empty_state_shares": {"O": 0.36, "Si": 0.0, "Hf": 0.13, "Ta": 0.5, "Pr": 0.01}, "threshold_shift_V": -0.226, "largest_force_left_eV_per_angstrom": 0.083, "dopants": {"Pr": {"effective_coordination_number": 5.76, "oxygen_bond_angstrom": 2.469, "share_of_its_oxygens_on_Si": 0.27, "share_of_its_oxygens_on_Hf": 0.27}, "Ta": {"effective_coordination_number": 4.93, "oxygen_bond_angstrom": 1.923, "share_of_its_oxygens_on_Si": 0.19, "share_of_its_oxygens_on_Hf": 0.59}}, "Si_O_Si_bridges": 45, "oxygens_on_one_Si": 6, "O_O_bonds": 0}, "structure_from_the_learned_potentials": {"cell_angstrom": [10.5, 10.5, 30.0], "elements": "O O O Si O O Si Si O O O O O O Si O O Si Si O O O Si O O Si Si Si Si O O O Si Si O O O O O O O O O Si O Si O O O O O O Si Si Si O Si O Si O Si O O Si O Si Si O O O O O O O Hf O O O Hf O O O Hf O O O O Hf Hf Hf O Hf Hf Hf O Hf Hf O Hf O Hf Hf O O O Hf Hf O O O O O Hf O O O Hf O O O Hf Hf O Hf O Hf Hf O O O O O O O O O Hf O O O O O O O O Ta Ta Ta Ta Ta O O O O O O O Pr O O O O O O Ta O Pr O O O", "tags": "00101011101100111000011000001111010101111000110011001100011111110000110021212221121112122211212111211121221221111212221222212111111222112222121211111111111111111111111111", "positions_angstrom": [[1.993, 1.491, 9.021], [4.124, 2.274, 7.624], [2.413, 8.816, 12.41], [9.264, 4.665, 6.1], [9.09, 5.918, 14.359], [5.684, 2.677, 5.593], [4.564, 9.543, 9.628], [3.502, 4.22, 11.36], [8.25, 9.675, 10.581], [8.797, 4.752, 7.655], [4.574, 7.257, 12.683], [0.609, 5.668, 9.659], [2.145, 7.383, 8.084], [10.11, 0.345, 8.777], [6.512, 4.639, 11.095], [0.667, 6.849, 12.951], [3.411, 3.53, 9.904], [0.971, 0.713, 8.014], [4.201, 2.12, 6.019], [4.209, 0.537, 5.656], [8.827, 8.846, 6.11], [0.61, 4.362, 13.667], [8.586, 0.18, 9.329], [0.707, 1.694, 6.731], [6.186, 9.282, 6.089], [2.077, 8.446, 6.852], [9.853, 7.606, 6.42], [4.667, 9.713, 6.477], [1.315, 3.223, 12.749], [5.037, 8.015, 10.101], [7.425, 3.5, 11.817], [6.65, 4.457, 9.474], [0.854, 7.152, 9.049], [7.99, 2.004, 11.606], [7.365, 2.613, 7.724], [6.693, 6.235, 11.368], [4.688, 10.034, 8.066], [5.627, 10.443, 10.449], [0.808, 3.503, 11.204], [0.936, 8.239, 10.242], [0.709, 0.02, 11.508], [10.065, 7.369, 8.046], [2.804, 2.816, 5.446], [7.881, 3.848, 8.641], [3.043, 9.799, 10.13], [0.026, 0.707, 12.844], [1.689, 9.894, 7.456], [1.978, 3.761, 7.722], [8.007, 1.559, 10.012], [9.149, 3.724, 9.731], [3.549, 8.567, 6.176], [7.71, 10.076, 8.113], [1.757, 9.392, 11.044], [10.275, 4.568, 10.523], [2.926, 2.761, 8.591], [8.186, 3.61, 5.427], [1.425, 3.113, 6.337], [2.926, 3.381, 12.622], [6.877, 10.051, 11.415], [9.503, 5.307, 11.756], [5.669, 7.486, 11.53], [9.422, 1.779, 12.27], [3.072, 4.721, 16.233], [10.151, 5.622, 13.211], [9.304, 6.249, 5.683], [7.235, 2.443, 6.101], [7.643, 9.903, 6.502], [7.726, 0.898, 5.811], [7.049, 0.873, 12.33], [2.799, 5.681, 11.48], [0.268, 4.088, 5.767], [0.856, 7.983, 5.868], [8.311, 4.82, 24.521], [6.352, 9.794, 19.499], [1.767, 3.067, 24.145], [6.773, 3.167, 18.861], [8.309, 1.321, 24.516], [0.295, 10.069, 22.759], [9.682, 8.318, 23.046], [6.971, 1.406, 20.632], [4.144, 1.253, 20.81], [0.293, 3.07, 22.757], [5.449, 4.927, 19.381], [4.419, 0.894, 17.493], [4.14, 4.86, 20.946], [3.018, 10.075, 22.561], [9.353, 3.055, 18.828], [1.768, 10.068, 24.147], [1.768, 6.567, 24.14], [7.018, 6.568, 24.148], [7.794, 7.568, 16.2], [2.717, 2.971, 20.34], [4.434, 8.32, 23.043], [2.558, 9.856, 20.616], [3.062, 8.32, 24.513], [5.496, 1.474, 19.227], [8.29, 6.476, 20.36], [6.568, 7.0, 19.424], [7.014, 3.068, 24.145], [9.06, 6.058, 18.516], [8.12, 3.091, 20.511], [8.143, 2.763, 17.228], [0.619, 1.319, 24.573], [6.982, 4.842, 20.711], [3.062, 4.818, 24.511], [9.681, 1.318, 23.045], [0.234, 1.342, 18.543], [5.87, 8.322, 24.573], [5.544, 3.067, 22.755], [1.607, 1.053, 20.14], [9.381, 10.315, 18.743], [0.174, 4.976, 16.836], [8.261, 10.221, 20.387], [3.02, 6.57, 22.557], [5.451, 5.65, 14.675], [5.546, 6.57, 22.758], [4.429, 1.318, 23.045], [0.621, 4.821, 24.571], [4.136, 6.58, 19.005], [8.269, 10.069, 22.562], [7.017, 10.068, 24.145], [9.68, 4.819, 23.046], [8.312, 8.318, 24.519], [0.273, 4.789, 18.971], [0.621, 8.316, 24.571], [2.658, 6.529, 20.413], [1.718, 6.317, 16.506], [9.985, 10.225, 13.972], [1.639, 4.756, 20.594], [9.465, 1.38, 20.906], [3.504, 9.538, 18.886], [8.268, 6.568, 22.562], [0.296, 6.568, 22.751], [5.87, 4.818, 24.57], [5.128, 8.606, 17.214], [9.53, 4.822, 20.822], [4.433, 4.818, 23.041], [5.868, 1.318, 24.571], [3.015, 3.064, 22.558], [3.06, 1.32, 24.521], [8.963, 8.329, 20.842], [8.266, 3.072, 22.561], [1.548, 8.207, 20.647], [5.548, 10.07, 22.752], [1.405, 3.085, 18.714], [2.57, 7.003, 12.878], [9.011, 6.113, 16.309], [5.59, 0.814, 15.89], [4.845, 4.424, 15.84], [5.201, 8.295, 19.07], [6.845, 10.16, 15.139], [6.529, 8.707, 12.257], [5.632, 5.04, 17.356], [5.443, 2.606, 15.306], [6.856, 1.174, 17.32], [9.624, 1.561, 16.725], [4.093, 10.184, 15.316], [9.279, 9.684, 16.033], [4.272, 3.166, 19.076], [1.473, 0.273, 17.276], [1.59, 6.281, 18.565], [2.761, 6.763, 14.666], [2.471, 8.196, 16.746], [8.029, 4.419, 16.246], [3.086, 9.871, 17.004], [1.132, 1.766, 13.398], [5.732, 7.945, 14.987], [4.227, 8.345, 20.907], [10.47, 7.43, 16.142], [5.062, 4.319, 11.658]]}, "structure_after_r2SCAN": {"cell_angstrom": [10.5, 10.5, 30.0], "elements": "O O O Si O O Si Si O O O O O O Si O O Si Si O O O Si O O Si Si Si Si O O O Si Si O O O O O O O O O Si O Si O O O O O O Si Si Si O Si O Si O Si O O Si O Si Si O O O O O O O Hf O O O Hf O O O Hf O O O O Hf Hf Hf O Hf Hf Hf O Hf Hf O Hf O Hf Hf O O O Hf Hf O O O O O Hf O O O Hf O O O Hf Hf O Hf O Hf Hf O O O O O O O O O Hf O O O O O O O O Ta Ta Ta Ta Ta O O O O O O O Pr O O O O O O Ta O Pr O O O", "tags": "00101011101100111000011000001111010101111000110011001100011111110000110021212221121112122211212111211121221221111212221222212111111222112222121211111111111111111111111111", "positions_angstrom": [[1.993, 1.491, 9.021], [4.124, 2.274, 7.624], [2.492, 8.804, 12.4], [9.264, 4.665, 6.1], [9.184, 5.902, 14.305], [5.684, 2.677, 5.593], [4.603, 9.528, 9.619], [3.569, 4.2, 11.331], [8.279, 9.67, 10.577], [8.797, 4.752, 7.655], [4.672, 7.202, 12.647], [0.635, 5.647, 9.613], [2.145, 7.383, 8.084], [10.11, 0.345, 8.777], [6.574, 4.624, 11.111], [0.759, 6.831, 12.904], [3.477, 3.514, 9.88], [0.971, 0.713, 8.014], [4.201, 2.12, 6.019], [4.209, 0.537, 5.656], [8.827, 8.846, 6.11], [0.679, 4.334, 13.599], [8.592, 0.178, 9.326], [0.707, 1.694, 6.731], [6.186, 9.282, 6.089], [2.077, 8.446, 6.852], [9.853, 7.606, 6.42], [4.667, 9.713, 6.477], [1.367, 3.187, 12.686], [5.105, 7.997, 10.064], [7.49, 3.485, 11.83], [6.66, 4.439, 9.488], [0.854, 7.152, 9.049], [8.03, 1.979, 11.62], [7.365, 2.613, 7.724], [6.778, 6.225, 11.336], [4.688, 10.034, 8.066], [5.653, 10.429, 10.452], [0.839, 3.465, 11.147], [0.965, 8.208, 10.259], [0.774, 0.011, 11.454], [10.065, 7.369, 8.046], [2.804, 2.816, 5.446], [7.881, 3.848, 8.641], [3.078, 9.755, 10.1], [0.1, 0.653, 12.814], [1.689, 9.894, 7.456], [1.978, 3.761, 7.722], [8.022, 1.554, 10.021], [9.166, 3.709, 9.707], [3.549, 8.567, 6.176], [7.71, 10.076, 8.113], [1.811, 9.363, 11.039], [10.309, 4.546, 10.481], [2.926, 2.761, 8.591], [8.186, 3.61, 5.427], [1.425, 3.113, 6.337], [2.978, 3.344, 12.566], [6.909, 10.043, 11.412], [9.564, 5.303, 11.712], [5.743, 7.465, 11.485], [9.451, 1.71, 12.285], [3.397, 4.521, 16.092], [10.236, 5.609, 13.155], [9.304, 6.249, 5.683], [7.235, 2.443, 6.101], [7.643, 9.903, 6.502], [7.726, 0.898, 5.811], [7.063, 0.86, 12.338], [2.864, 5.661, 11.413], [0.268, 4.088, 5.767], [0.856, 7.983, 5.868], [8.724, 4.528, 24.372], [6.792, 9.478, 19.302], [2.18, 2.776, 23.996], [7.17, 2.892, 18.715], [8.722, 1.029, 24.368], [0.708, 9.777, 22.611], [10.095, 8.026, 22.897], [7.37, 1.105, 20.462], [4.559, 0.965, 20.664], [0.706, 2.778, 22.609], [5.845, 4.65, 19.224], [4.846, 0.619, 17.322], [4.543, 4.578, 20.793], [3.431, 9.784, 22.413], [9.743, 2.786, 18.692], [2.181, 9.777, 23.998], [2.181, 6.275, 23.992], [7.431, 6.276, 24.0], [8.045, 7.358, 16.257], [3.113, 2.683, 20.202], [4.847, 8.028, 22.894], [2.967, 9.587, 20.474], [3.475, 8.028, 24.364], [5.897, 1.204, 19.062], [8.65, 6.191, 20.241], [6.939, 6.696, 19.293], [7.428, 2.776, 23.997], [9.409, 5.788, 18.413], [8.508, 2.801, 20.364], [8.548, 2.523, 17.077], [1.032, 1.027, 24.424], [7.364, 4.54, 20.58], [3.475, 4.526, 24.362], [10.094, 1.027, 22.897], [0.618, 1.076, 18.428], [6.284, 8.03, 24.424], [5.957, 2.775, 22.606], [2.007, 0.783, 20.03], [9.755, 10.02, 18.564], [0.502, 4.744, 16.734], [8.663, 9.917, 20.223], [3.433, 6.278, 22.408], [5.744, 5.456, 14.542], [5.959, 6.278, 22.61], [4.842, 1.026, 22.897], [1.034, 4.529, 24.422], [4.518, 6.29, 18.842], [8.682, 9.777, 22.413], [7.43, 9.777, 23.996], [10.093, 4.527, 22.897], [8.725, 8.027, 24.37], [0.655, 4.504, 18.854], [1.034, 8.024, 24.423], [3.055, 6.234, 20.268], [2.014, 6.073, 16.409], [10.142, 10.108, 13.909], [2.036, 4.465, 20.474], [9.87, 1.081, 20.733], [3.936, 9.305, 18.758], [8.681, 6.277, 22.414], [0.709, 6.276, 22.602], [6.283, 4.526, 24.421], [5.425, 8.311, 17.059], [9.918, 4.539, 20.686], [4.846, 4.526, 22.892], [6.281, 1.026, 24.423], [3.428, 2.772, 22.409], [3.474, 1.028, 24.372], [9.358, 8.038, 20.699], [8.679, 2.78, 22.412], [1.979, 7.933, 20.517], [5.961, 9.778, 22.604], [1.79, 2.812, 18.589], [2.659, 6.969, 12.818], [9.286, 5.936, 16.288], [5.949, 0.59, 15.696], [5.152, 4.183, 15.664], [5.58, 8.011, 18.926], [7.216, 9.89, 15.012], [6.586, 8.682, 12.236], [5.984, 4.701, 17.191], [5.741, 2.368, 15.088], [7.251, 0.948, 17.106], [10.023, 1.302, 16.611], [4.466, 9.904, 15.164], [9.506, 9.454, 15.986], [4.662, 2.871, 18.933], [1.912, 0.058, 17.191], [1.949, 6.011, 18.468], [2.92, 6.58, 14.562], [2.767, 7.952, 16.692], [8.419, 4.185, 16.127], [3.476, 9.594, 16.874], [1.19, 1.737, 13.346], [6.055, 7.745, 14.862], [4.658, 8.068, 20.753], [10.745, 7.222, 16.094], [5.12, 4.312, 11.663]]}, "notes_on_the_results": {"known_limit": "Where our DFT code holds a lanthanide's 4f shell in the core, it uses pslibrary's PAW files with an added f projector. That projector was set by agreement with VASP, so a repeat in VASP isn't wholly independent. "}, "run_times": ["melt and quench of 2 cells with the learned potential PET-MAD, 64 runs (170 atoms): 3,091 to 5,997 s each on 4 vCPUs (AMD EPYC, Intel Xeon).", "r²SCAN relaxation in our DFT code, 128 runs (170 atoms): 136 to 836 s each on 16 vCPUs (AMD EPYC, Intel Xeon).", "HSE06 single point in our DFT code, 4 runs (170 atoms): 491 to 578 s each on 16 vCPUs (AMD EPYC)."]}